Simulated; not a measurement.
{"formula": "C24H20AlCl4P", "space_group": "I-4", "property": "spin–orbit splittings at the band edges", "method": {"name": "r²SCAN with spin–orbit coupling", "program": "dft", "known_error": "In our tests on 11 semiconductors with no atom heavier than tellurium, r²SCAN's split-off energies were typically 5% under the measured ones (in Carrier and Wei, arXiv:cond-mat/0403409), while its gaps are usually too narrow, and its spin splittings have had only one test against measurement (Sakano et al., arXiv:1205.3005)."}, "notes": ["The bands, and so the gap, were made self-consistent with spin–orbit coupling, with no atom moved.", "Coordinates of k are in the reciprocal axes of the conventional cell.", "The remaining notes are on the crystal's structure and ground state.", "In a crystal of molecules, the gap in r²SCAN+rVV10 was typically 35 to 45% narrower than by G₀W₀ in our tests."], "structure": {"cell": {"a": 12.92, "c": 6.774}, "sites": [["Al", "2a", 0, 0, 0], ["C", "8g", 0.0057, 0.273, 0.659], ["C", "8g", 0.0253, 0.6465, 0.5376], ["C", "8g", 0.0457, 0.3977, 0.4057], ["C", "8g", 0.1077, 0.238, 0.6527], ["C", "8g", 0.1364, 0.6481, 0.0985], ["C", "8g", 0.1788, 0.2839, 0.5265], ["P", "2c", 0, 0.5, 0.25], ["H", "8g", 0.0493, 0.7631, 0.7578], ["H", "8g", 0.1042, 0.6179, 0.5452], ["H", "8g", 0.1, 0.7039, 0.1956], ["H", "8g", 0.1307, 0.174, 0.7464], ["H", "8g", 0.2416, 0.7587, 0.9749], ["Cl", "8g", 0.0406, 0.1323, 0.1753]], "relaxed_in": "r²SCAN+rVV10", "starting_structure": "a measured one from the Crystallography Open Database"}, "values": {"r²SCAN_gap_without_the_coupling_eV": 4.15, "r²SCAN_gap_with_the_coupling_eV": 4.15, "valence_top_at": "near k = (0.33, 0.33, 0)", "conduction_bottom_at": "near k = (0.04, 0, 0.51)", "valence_spin_splitting_meV": 3, "conduction_spin_splitting_meV": 0}, "ground_state": {"method": "r²SCAN+rVV10", "program": "dft", "energy_above_hull_meV_per_atom": 134, "magnetic_order": "none"}, "notes_on_the_results": {"notes": ["Without the coupling, neither edge is a threefold level that lies clear of the other bands, so no split-off energy is given.", "Spins at the valence edge: the band's two branches lie 2.7 meV apart. The edge lies 0.115 Å⁻¹ from the zone-boundary point k = (0.5, 0.5, 0), where time reversal makes them meet, and 7.3 meV higher than the band there. That is more than the splitting, so the edge has been moved by something else, and no linear coefficient describes it.", "Spins at the conduction edge: the band's two branches lie within 1 meV of each other. The edge is a valley away from the k-points at which time reversal makes them meet, so it has no linear coefficient."]}, "run_times": {"this_property": ["r²SCAN single point (50 atoms, 24 k-points): 24 s on 4 vCPUs (Intel Xeon).", "r²SCAN single point (50 atoms, 81 k-points): 9 s on 16 vCPUs (AMD EPYC).", "r²SCAN single point with band energies, 2 runs (50 atoms, 24 k-points): 21 s (bands at 28 k-points) and 25 s (bands at 54 k-points) on 16 vCPUs (AMD EPYC).", "r²SCAN+SOC single point with band energies (50 atoms, 24 k-points, with a search for the band edges over many further k-points): 80 s on 16 vCPUs (AMD EPYC).", "Together these used 38 vCPU-minutes."]}}